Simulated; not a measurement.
{"formula": "Rh2IrAu", "space_group": "P4/mmm", "property": "relaxed structure and formation energy", "method": {"name": "r²SCAN", "program": "our DFT code", "known_error": "On alloys and other crystals with few anions or none in our tests, it missed measured formation enthalpies by 0.05 eV per atom and volumes by 1.5% on average. Its competing phases and elements may have used any of our builds. Put on one zero, their energies agreed within 0.13 meV per atom in nine of ten, but about one magnetic run in fifty ended in another state."}, "notes": ["A learned potential took the relaxation's first steps, and DFT finished it. No distortion of lower symmetry was looked for, except any that an order of spins or orbitals brings, so the crystal may be unstable against one.", "The values with spin–orbit coupling rest on a further run, with no atom moved. All the others leave it out. In our tests on six compounds, our DFT code and VASP differed by 0.01 eV per atom on average in the coupling's effect on the formation energy.", "The hull is built from a list of measured and predicted phases of these elements, in the same method. Most of those were relaxed by a learned potential and then loosely by DFT, which in a few left the potential's cell as it was.", "In our tests the cohesive energies of 22 transition metals missed by 0.4 eV per atom on average, and a compound carries its elements' errors in proportion.", "The states at the Fermi level are averaged over about 0.1 eV.", "The formation energy is relative to fcc Rh, fcc Ir and fcc Au.", "Our list of phases has no other structure of this formula, so none was compared."], "values": {"formation_energy_eV_per_atom": 0.053, "energy_above_hull_meV_per_atom": 72, "cohesive_energy_eV_per_atom": 5.3, "band_gap_eV": 0.0, "states_at_fermi_level_per_eV_per_atom": 0.84, "unenhanced_sommerfeld_coefficient_mJ_per_K2_per_mol_of_atoms": 1.98, "density_g_per_cm3": 16.72, "volume_Å3_per_atom": 14.77, "magnetic_order": "none", "formation_energy_with_spin_orbit_eV_per_atom": 0.033, "band_gap_with_spin_orbit_eV": 0.0, "states_at_fermi_level_with_spin_orbit_per_eV_per_atom": 0.85, "dimensions_of_bonding": 3, "is_polar": false, "nearest_neighbours_Å": {"Rh–Ir": 2.66, "Au–Au": 2.75}, "neighbours": {"Rh": "4 Ir at 2.66 Å, 4 Rh at 2.75 Å and 4 Au at 2.86 Å [cuboctahedron]", "Ir": "8 Rh at 2.66 Å and 4 Ir at 2.75 Å [cuboctahedron]", "Au": "4 Au at 2.75 Å and 8 Rh at 2.86 Å [cuboctahedron]"}, "shortest_distances_of_other_pairs_Å": {"Ir–Au": 3.91}, "lowest_mixture_of_other_formulas": [{"formula": "Rh2Ir", "space_group": "Immm", "share_of_atoms": 0.75, "formation_energy_eV_per_atom": -0.025, "structure_is_from": "Alexandria"}, {"formula": "Au", "share_of_atoms": 0.25}], "energy_above_that_mixture_meV_per_atom": 72}, "structure": {"cell": {"a": 2.747, "c": 7.828}, "sites": [["Rh", "2g", 0, 0, 0.2319], ["Ir", "1c", 0.5, 0.5, 0], ["Au", "1d", 0.5, 0.5, 0.5]], "relaxed_in": "r²SCAN", "before_relaxation": {"source": "a calculated one from the Alexandria database", "space_group": "P4/mmm", "cell": {"a": 2.774, "c": 7.908}, "sites": [["Rh", "2g", 0, 0, 0.2319], ["Ir", "1c", 0.5, 0.5, 0], ["Au", "1d", 0.5, 0.5, 0.5]]}}, "notes_on_the_results": {"notes": ["No lower state came from starting with parallel or opposed spins."]}, "run_times": {"relaxation_and_ground_state": ["The learned potential PET-MAD, first guess at the structure, which DFT may not use (4 atoms): 12 s on 4 vCPUs (AMD EPYC).", "Our DFT code, r²SCAN single point, 17 runs: from 4 s (4 atoms, 800 k-points, light settings) to 14 s (8 atoms, 324 k-points, spin-polarised, light settings) on 4 vCPUs, summing to 2.3 min.", "Our DFT code, r²SCAN relaxation (4 atoms, 588 k-points, 5 steps): 9 s on 4 vCPUs (Intel Xeon).", "Our DFT code, r²SCAN relaxation (4 atoms, 3,468 k-points, 5 steps): 12 s on 16 vCPUs (AMD EPYC).", "Our DFT code, r²SCAN single point with band energies (4 atoms, 726 k-points, bands at 333 k-points): 7 s on 4 vCPUs (AMD EPYC).", "Our DFT code, r²SCAN single point with density of states (4 atoms, 2,250 k-points): 9 s on 4 vCPUs (AMD EPYC).", "Our DFT code, r²SCAN+SOC single point with density of states (4 atoms, 2,250 k-points): 20 s on 16 vCPUs (AMD EPYC).", "Together these used 20 vCPU-minutes."]}}